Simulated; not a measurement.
{"formula": "Na2B4O7", "space_group": "P-1", "property": "electric field gradients and quadrupole couplings", "method": {"name": "r²SCAN", "program": "dft", "known_error": "In our tests on 74 crystals, 83 quadrupole couplings of various elements lay typically 10% from the measured ones, and within 25% four times in five, though small ones can be far off."}, "notes": ["The gradients are for atoms at rest. Vzz is the tensor's principal value of largest size. A coupling is the size of eQVzz/h, for the isotope's tabulated quadrupole moment Q (Stone, IAEA, INDC(NDS)-0833, 2021). A site's number counts its element's sites in the structure's order.", "The remaining notes are on the crystal's structure and ground state.", "The gap in r²SCAN is typically 20 to 30% too narrow, by our tests."], "caution": "Some of these results are doubtful; see the notes after them.", "structure": {"cell": {"a": 6.704, "b": 9.591, "c": 13.264, "alpha": 104.31, "beta": 91.76, "gamma": 106.2}, "sites": [["Na", "2i", 0.0397, 0.3523, 0.3849], ["Na", "2i", 0.073, 0.3222, 0.876], ["Na", "2i", 0.1728, 0.8981, 0.5289], ["Na", "2i", 0.2117, 0.908, 0.0244], ["Na", "2i", 0.3663, 0.5959, 0.1985], ["Na", "2i", 0.4317, 0.6043, 0.7022], ["B", "2i", 0.0445, 0.6193, 0.3302], ["B", "2i", 0.0794, 0.6251, 0.8293], ["B", "2i", 0.1949, 0.2508, 0.0768], ["B", "2i", 0.2008, 0.8988, 0.3024], ["B", "2i", 0.2031, 0.0982, 0.2187], ["B", "2i", 0.2624, 0.2804, 0.5974], ["B", "2i", 0.2627, 0.8994, 0.7995], ["B", "2i", 0.2678, 0.1064, 0.7223], ["B", "2i", 0.3208, 0.1691, 0.4116], ["B", "2i", 0.3699, 0.1627, 0.9144], ["B", "2i", 0.3774, 0.6798, 0.4549], ["B", "2i", 0.4198, 0.6505, 0.9263], ["O", "2i", 0.0272, 0.3179, 0.0854], ["O", "2i", 0.0624, 0.4843, 0.2572], ["O", "2i", 0.1523, 0.7472, 0.2842], ["O", "2i", 0.158, 0.1254, 0.1278], ["O", "2i", 0.1634, 0.6396, 0.4343], ["O", "2i", 0.1664, 0.3866, 0.6541], ["O", "2i", 0.1734, 0.946, 0.2129], ["O", "2i", 0.1951, 0.2322, 0.4853], ["O", "2i", 0.195, 0.1862, 0.966], ["O", "2i", 0.2089, 0.7479, 0.7814], ["O", "2i", 0.2137, 0.9522, 0.7153], ["O", "2i", 0.2197, 0.139, 0.6332], ["O", "2i", 0.2328, 0.5613, 0.8707], ["O", "2i", 0.2746, 0.0024, 0.3954], ["O", "2i", 0.2762, 0.2044, 0.3113], ["O", "2i", 0.3602, 0.2084, 0.8139], ["O", "2i", 0.3664, 0.0008, 0.8898], ["O", "2i", 0.4037, 0.361, 0.1213], ["O", "2i", 0.4286, 0.7443, 0.0242], ["O", "2i", 0.454, 0.7617, 0.5557], ["O", "2i", 0.4952, 0.3575, 0.619]], "relaxed_in": "r²SCAN", "starting_structure": "a measured one from the Crystallography Open Database"}, "values": {"sites": {"Na1": {"Vzz_1e21_V_per_m2": -1.73, "asymmetry": 0.43, "isotope": "23Na", "quadrupole_coupling_size_MHz": 4.35, "highest_NQR_line_MHz": 2.24}, "Na2": {"Vzz_1e21_V_per_m2": -1.69, "asymmetry": 0.97, "isotope": "23Na", "quadrupole_coupling_size_MHz": 4.25, "highest_NQR_line_MHz": 2.44}, "Na3": {"Vzz_1e21_V_per_m2": 0.86, "asymmetry": 0.2, "isotope": "23Na", "quadrupole_coupling_size_MHz": 2.16, "highest_NQR_line_MHz": 1.08}, "Na4": {"Vzz_1e21_V_per_m2": -0.89, "asymmetry": 0.69, "isotope": "23Na", "quadrupole_coupling_size_MHz": 2.23, "highest_NQR_line_MHz": 1.2}, "Na5": {"Vzz_1e21_V_per_m2": 1.75, "asymmetry": 0.78, "isotope": "23Na", "quadrupole_coupling_size_MHz": 4.4, "highest_NQR_line_MHz": 2.41}, "Na6": {"Vzz_1e21_V_per_m2": -1.6, "asymmetry": 0.35, "isotope": "23Na", "quadrupole_coupling_size_MHz": 4.02, "highest_NQR_line_MHz": 2.05}, "B1": {"Vzz_1e21_V_per_m2": 0.72, "asymmetry": 1.0, "isotope": "11B", "quadrupole_coupling_size_MHz": 0.705, "highest_NQR_line_MHz": 0.407}, "B2": {"Vzz_1e21_V_per_m2": 0.79, "asymmetry": 0.85, "Vzz_axis": "at 76° to its shortest bond (to O)", "isotope": "11B", "quadrupole_coupling_size_MHz": 0.775, "highest_NQR_line_MHz": 0.432}, "B3": {"Vzz_1e21_V_per_m2": -0.64, "asymmetry": 0.65, "Vzz_axis": "at 32° to its shortest bond (to O)", "isotope": "11B", "quadrupole_coupling_size_MHz": 0.628, "highest_NQR_line_MHz": 0.335}, "B4": {"Vzz_1e21_V_per_m2": 2.52, "asymmetry": 0.27, "Vzz_axis": "at 87° to its shortest bond (to O)", "isotope": "11B", "quadrupole_coupling_size_MHz": 2.48, "highest_NQR_line_MHz": 1.25}, "B5": {"Vzz_1e21_V_per_m2": 2.49, "asymmetry": 0.31, "Vzz_axis": "at 90° to its shortest bond (to O)", "isotope": "11B", "quadrupole_coupling_size_MHz": 2.44, "highest_NQR_line_MHz": 1.24}, "B6": {"Vzz_1e21_V_per_m2": -0.63, "asymmetry": 0.86, "Vzz_axis": "at 23° to its shortest bond (to O)", "isotope": "11B", "quadrupole_coupling_size_MHz": 0.621, "highest_NQR_line_MHz": 0.347}, "B7": {"Vzz_1e21_V_per_m2": 2.62, "asymmetry": 0.3, "Vzz_axis": "at 86° to its shortest bond (to O)", "isotope": "11B", "quadrupole_coupling_size_MHz": 2.57, "highest_NQR_line_MHz": 1.3}, "B8": {"Vzz_1e21_V_per_m2": 2.5, "asymmetry": 0.31, "Vzz_axis": "at 90° to its shortest bond (to O)", "isotope": "11B", "quadrupole_coupling_size_MHz": 2.45, "highest_NQR_line_MHz": 1.24}, "B9": {"Vzz_1e21_V_per_m2": 0.53, "asymmetry": 0.94, "Vzz_axis": "at 88° to its shortest bond (to O)", "isotope": "11B", "quadrupole_coupling_size_MHz": 0.523, "highest_NQR_line_MHz": 0.298}, "B10": {"Vzz_1e21_V_per_m2": -0.61, "asymmetry": 0.84, "Vzz_axis": "towards a neighbouring O", "isotope": "11B", "quadrupole_coupling_size_MHz": 0.603, "highest_NQR_line_MHz": 0.335}, "B11": {"Vzz_1e21_V_per_m2": 2.6, "asymmetry": 0.05, "Vzz_axis": "at 89° to its shortest bond (to O)", "isotope": "11B", "quadrupole_coupling_size_MHz": 2.55, "highest_NQR_line_MHz": 1.27}, "B12": {"Vzz_1e21_V_per_m2": 2.75, "asymmetry": 0.11, "Vzz_axis": "at 87° to its shortest bond (to O)", "isotope": "11B", "quadrupole_coupling_size_MHz": 2.7, "highest_NQR_line_MHz": 1.35}, "O1": {"Vzz_1e21_V_per_m2": 9.96, "asymmetry": 0.37, "isotope": "17O", "quadrupole_coupling_size_MHz": 6.16, "highest_NQR_line_MHz": 1.8}, "O2": {"Vzz_1e21_V_per_m2": 10.6, "asymmetry": 0.4, "isotope": "17O", "quadrupole_coupling_size_MHz": 6.58, "highest_NQR_line_MHz": 1.92}, "O3": {"Vzz_1e21_V_per_m2": 9.66, "asymmetry": 0.51, "isotope": "17O", "quadrupole_coupling_size_MHz": 5.98, "highest_NQR_line_MHz": 1.72}, "O4": {"Vzz_1e21_V_per_m2": 9.39, "asymmetry": 0.5, "isotope": "17O", "quadrupole_coupling_size_MHz": 5.81, "highest_NQR_line_MHz": 1.67}, "O5": {"Vzz_1e21_V_per_m2": 8.36, "asymmetry": 0.54, "isotope": "17O", "quadrupole_coupling_size_MHz": 5.17, "highest_NQR_line_MHz": 1.48}, "O6": {"Vzz_1e21_V_per_m2": 10.5, "asymmetry": 0.47, "isotope": "17O", "quadrupole_coupling_size_MHz": 6.53, "highest_NQR_line_MHz": 1.88}, "O7": {"Vzz_1e21_V_per_m2": 7.41, "asymmetry": 0.33, "isotope": "17O", "quadrupole_coupling_size_MHz": 4.59, "highest_NQR_line_MHz": 1.35}, "O8": {"Vzz_1e21_V_per_m2": 8.93, "asymmetry": 0.79, "isotope": "17O", "quadrupole_coupling_size_MHz": 5.53, "highest_NQR_line_MHz": 1.51}, "O9": {"Vzz_1e21_V_per_m2": 9.59, "asymmetry": 0.57, "isotope": "17O", "quadrupole_coupling_size_MHz": 5.94, "highest_NQR_line_MHz": 1.69}, "O10": {"Vzz_1e21_V_per_m2": 9.62, "asymmetry": 0.74, "isotope": "17O", "quadrupole_coupling_size_MHz": 5.96, "highest_NQR_line_MHz": 1.65}, "O11": {"Vzz_1e21_V_per_m2": 7.51, "asymmetry": 0.29, "isotope": "17O", "quadrupole_coupling_size_MHz": 4.65, "highest_NQR_line_MHz": 1.37}, "O12": {"Vzz_1e21_V_per_m2": 8.95, "asymmetry": 0.37, "isotope": "17O", "quadrupole_coupling_size_MHz": 5.54, "highest_NQR_line_MHz": 1.62}, "O13": {"Vzz_1e21_V_per_m2": -10.1, "asymmetry": 0.97, "isotope": "17O", "quadrupole_coupling_size_MHz": 6.23, "highest_NQR_line_MHz": 1.66}, "O14": {"Vzz_1e21_V_per_m2": 8.48, "asymmetry": 0.07, "isotope": "17O", "quadrupole_coupling_size_MHz": 5.25, "highest_NQR_line_MHz": 1.57}, "O15": {"Vzz_1e21_V_per_m2": 7.97, "asymmetry": 0.04, "isotope": "17O", "quadrupole_coupling_size_MHz": 4.93, "highest_NQR_line_MHz": 1.48}, "O16": {"Vzz_1e21_V_per_m2": 7.86, "asymmetry": 0.19, "isotope": "17O", "quadrupole_coupling_size_MHz": 4.87, "highest_NQR_line_MHz": 1.45}, "O17": {"Vzz_1e21_V_per_m2": 8.21, "asymmetry": 0.36, "isotope": "17O", "quadrupole_coupling_size_MHz": 5.08, "highest_NQR_line_MHz": 1.49}, "O18": {"Vzz_1e21_V_per_m2": 7.5, "asymmetry": 0.28, "isotope": "17O", "quadrupole_coupling_size_MHz": 4.64, "highest_NQR_line_MHz": 1.37}, "O19": {"Vzz_1e21_V_per_m2": 7.92, "asymmetry": 0.11, "isotope": "17O", "quadrupole_coupling_size_MHz": 4.9, "highest_NQR_line_MHz": 1.47}, "O20": {"Vzz_1e21_V_per_m2": 7.8, "asymmetry": 0.31, "isotope": "17O", "quadrupole_coupling_size_MHz": 4.83, "highest_NQR_line_MHz": 1.42}, "O21": {"Vzz_1e21_V_per_m2": 7.57, "asymmetry": 0.38, "isotope": "17O", "quadrupole_coupling_size_MHz": 4.68, "highest_NQR_line_MHz": 1.37}}}, "ground_state": {"method": "r²SCAN", "program": "dft", "energy_above_hull_meV_per_atom": 0, "magnetic_order": "none"}, "notes_on_the_results": {"notes": ["By Löwdin's projections, B11's p orbital along the axis of Vzz holds 0.54 electrons, and the two across it 0.62 each on average; B12's p orbital along the axis of Vzz holds 0.51 electrons, and the two across it 0.62 each on average; B7's p orbital along the axis of Vzz holds 0.51 electrons, and the two across it 0.62 each on average. These counts move charge from anions to cations, so they compare only between sites with like neighbours, and to about 0.03 electron. In our tests an imbalance of under 0.2 electron followed the gradient poorly.", "Where the asymmetry is near 1, Vzz's sign and axis say little.", "The remaining notes are on the crystal's structure and ground state.", "Another structure of this formula, a measured one (COD 1570775) in space group P-1 too but with its atoms arranged differently, lies 7 meV per atom above the crystal."]}, "run_times": {"this_property": ["r²SCAN single point with electric field gradients (78 atoms, 64 k-points): 25 s on 16 vCPUs (AMD EPYC).", "r²SCAN single point (78 atoms, 64 k-points): 2.9 min on 16 vCPUs (Intel Xeon).", "Together these used 53 vCPU-minutes."]}}